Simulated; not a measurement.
{"formula": "C7H5Cl2NS", "space_group": "P2_1/c", "property": "relaxed structure and formation energy", "method": {"name": "r²SCAN+rVV10", "program": "dft", "known_error": "On molecular and organic crystals with hydrogen in our tests, none with a Hubbard U, it put 14 formation energies 0.1 eV per atom below their measured enthalpies, and made volumes 5% too small, on average. Its competing phases and elements may have used any of our builds. Put on one zero, their energies agreed within 0.13 meV per atom in nine of ten, but about one magnetic run in fifty ended in another state."}, "notes": ["The hull is built from a list of measured and predicted phases of these elements, in the same method. Most of those were relaxed by a learned potential and then loosely by DFT, which in a few left the potential's cell as it was.", "The formation energy leaves out zero-point energy, which matters with so much hydrogen, and in our tests those of compounds rich in N–H bonds lay 0.06 to 0.19 eV per atom below their measured enthalpies.", "The cohesive energy is relative to free atoms, and not to free molecules.", "An organic compound can lie far above the hull and still keep, since its bonds change only over high barriers.", "The groups are judged by their atoms' distances, and leave out bonds to metals.", "A label such as C1 counts that element's sites, in the structure's order.", "The formation energy is relative to graphite, H₂ molecules, N₂ molecules, orthorhombic S₈ and Cl₂ molecules.", "Our list of phases has no other structure of this formula, so none was compared.", "In a crystal of molecules, the gap in r²SCAN+rVV10 was typically 35 to 45% narrower than by G₀W₀ in our tests."], "structure": {"cell": {"a": 7.416, "b": 15.575, "c": 7.862, "beta": 115.65}, "sites": [["C", "4e", 0.0066, 0.0437, 0.2834], ["C", "4e", 0.0473, 0.0397, 0.7809], ["C", "4e", 0.0979, 0.6125, 0.3277], ["C", "4e", 0.2103, 0.0559, 0.9549], ["C", "4e", 0.2539, 0.5987, 0.5045], ["C", "4e", 0.3086, 0.5151, 0.5654], ["C", "4e", 0.3134, 0.1975, 0.9144], ["H", "4e", 0.0546, 0.6773, 0.2765], ["H", "4e", 0.1324, 0.0545, 0.4188], ["H", "4e", 0.29, 0.1744, 0.7753], ["H", "4e", 0.3147, 0.1541, 0.159], ["H", "4e", 0.3328, 0.6517, 0.5954], ["N", "4e", 0.2764, 0.1395, 0.0197], ["S", "4e", 0.3953, 0.2037, 0.4795], ["Cl", "4e", 0.0988, 0.6232, 0.8547], ["Cl", "4e", 0.4965, 0.5036, 0.2157]], "relaxed_in": "r²SCAN+rVV10", "before_relaxation": {"source": "a measured one from the Crystallography Open Database", "space_group": "P2_1/c", "cell": {"a": 7.873, "b": 15.643, "c": 7.991, "beta": 117.34}, "sites": [["C", "4e", 0.0049, 0.0427, 0.2718], ["C", "4e", 0.0509, 0.0399, 0.7881], ["C", "4e", 0.0984, 0.6102, 0.3389], ["C", "4e", 0.2141, 0.0568, 0.9569], ["C", "4e", 0.256, 0.5964, 0.5109], ["C", "4e", 0.3128, 0.5129, 0.5674], ["C", "4e", 0.3141, 0.1976, 0.9136], ["H", "4e", 0.0606, 0.6671, 0.2965], ["H", "4e", 0.1141, 0.0531, 0.389], ["H", "4e", 0.2909, 0.1799, 0.7912], ["H", "4e", 0.304, 0.1542, 0.13], ["H", "4e", 0.3241, 0.6431, 0.5888], ["N", "4e", 0.2794, 0.1409, 0.018], ["S", "4e", 0.3935, 0.2046, 0.4769], ["Cl", "4e", 0.0911, 0.6229, 0.8496], ["Cl", "4e", 0.4891, 0.5061, 0.2192]]}}, "values": {"formation_energy_eV_per_atom": -0.04, "energy_above_hull_meV_per_atom": 305, "cohesive_energy_eV_per_atom": 4.8, "band_gap_eV": 2.93, "gap_is_direct": false, "least_direct_gap_eV": 2.95, "density_g_per_cm3": 1.67, "volume_Å3_per_atom": 12.79, "magnetic_order": "none", "covalent_groups_of_non_metals_per_formula_unit": {"C7H5Cl2NS": 1}, "dimensions_of_bonding": 0, "is_polar": false, "nearest_neighbours_Å": {"H–N": 1.03, "C–H": 1.08, "C–C": 1.39, "C–S": 1.65, "C–Cl": 1.73}, "neighbours": {"C1, C3 and C5": "1 H at 1.08 Å and 2 C at 1.39 Å (C–C–C 119 to 121°)", "C2 and C6": "2 C at 1.39 to 1.40 Å (121 to 122° apart) and 1 Cl at 1.73 Å", "C4": "2 C at 1.40 Å and 1 N at 1.41 Å", "C7": "1 H at 1.09 Å, 1 N at 1.33 Å and 1 S at 1.65 Å (N–C–S 126°)", "H1, H2, H3 and H5": "1 C at 1.08 to 1.09 Å", "H4": "1 N at 1.03 Å, facing 1 S at 2.45 Å (N–H···S 174°)", "N": "1 H at 1.03 Å and 2 C at 1.33 and 1.41 Å (C–N–C 122°)", "S": "1 C at 1.65 Å", "Cl1 and Cl2": "1 C at 1.73 Å"}, "lowest_mixture_of_other_formulas": [{"formula": "C", "share_of_atoms": 0.438}, {"formula": "NH4(HCl)3Cl", "space_group": "R3c", "share_of_atoms": 0.25, "formation_energy_eV_per_atom": -0.674, "structure_is_by_analogy": true}, {"formula": "NH4Cl", "space_group": "P-43m", "share_of_atoms": 0.25, "formation_energy_eV_per_atom": -0.706, "structure_is_from": "the Materials Project"}, {"formula": "S", "share_of_atoms": 0.062}], "energy_above_that_mixture_meV_per_atom": 305}, "measured": ["Measured at 173 K: a = 7.873 Å, b = 15.643 Å, c = 7.991 Å and β = 117.34° (Omondi et al., CrystEngComm, 2009; COD 7200738). The relaxed volume is 6.4% smaller. In the measured cell, the relaxed fractional coordinates put every atom but H within 0.10 Å of its measured place, and every H within 0.22 Å. A measured place of H is often rough, above all where it was found with X-rays, which hardly see H and put it too near the atom that it is bonded to."], "notes_on_the_results": {"notes": ["DFT reaches this structure both by itself and after a learned potential has taken the relaxation's first steps. No distortion of lower symmetry was looked for, except any that an order of spins or orbitals brings, so the crystal may be unstable against one.", "Its volume ends 6% smaller than in the measured structure from which it began. The calculation leaves out thermal and zero-point expansion.", "The strongest bonds, judged by their lengths, form separate C₇H₅NSCl₂ groups, and the shortest contact between those is H–S at 2.45 Å. Between atoms other than H it is C–C at 3.36 Å.", "No moments survive from a start with parallel spins.", "The band gap is indirect, from a point near k = (0.34, 0, −0.27) to Γ. The least direct gap lies at Γ. Here k is in the reciprocal axes of the conventional cell."]}, "run_times": {"relaxation_and_ground_state": ["The learned potential PET-MAD, first guess at the structure, which DFT may not use (64 atoms): 23 s on 4 vCPUs (Intel Xeon).", "r²SCAN+rVV10 single point, 2 runs (64 atoms, 12 k-points, spin-polarised): 21 to 22 s each on 16 vCPUs (Intel Xeon).", "r²SCAN+rVV10 relaxation, 5 runs (64 atoms): from 8 s (12 k-points, 2 steps) to 41 s (60 k-points, 2 steps) on 16 vCPUs, summing to 2.1 min.", "r²SCAN+rVV10 single point with band energies, 3 runs (64 atoms, 12 k-points): from 9 s (bands at 10 k-points) to 31 s (bands at 15 k-points) on 16 vCPUs, summing to 64 s.", "Together these used 63 vCPU-minutes."]}}